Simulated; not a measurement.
{"formula": "Co2IrPt", "space_group": "R-3m", "property": "optical response and colour of a metal", "method": {"name": "r²SCAN", "program": "dft", "known_error": "In our tests on 21 metals, its reflectance near 633 nm missed the measured one by 4 percentage points in the median, but by 19 to 28 in copper, TiN and AuAl₂, and in an earlier test by 38 in VN."}, "notes": ["The spectrum is that of independent particles, without local fields or spin–orbit coupling. The free electrons' damping isn't calculated, but taken as 0.1 eV. The transitions between bands are smeared by 0.1 eV, and their lifetimes, which would smooth peaks and dips, are left out.", "A reflectance is a flat surface's at normal incidence, and the colour is that of its mirror reflection in daylight. They and ε are means over polarisations. The film is free-standing and has that mean ε, and the sunlight is AM1.5G. The sphere is far smaller than the wavelength, and a value for a range is a mean over photon energy.", "These are the figures of the magnetic order that is given, and can change much with that order. The plasma energy and colour can be far off if the moments are false.", "The lowest plasmon is taken as the first energy at which ε₁ rises through zero with an ε₂ under 2, or under 5 if that zero is sharp.", "The remaining notes are on the crystal's structure and ground state.", "r²SCAN puts the magnetic metals Cr, Fe and Co too low in energy beside many of their compounds, so one that has been made can seem unstable, most of all where that element is among its competing phases.", "r²SCAN can give a metal moments that are too large, or that the real one lacks, and can choose the wrong order."], "caution": "The crystal's structure or ground state is in some doubt; see the notes after the results.", "structure": {"cell": {"a": 2.669, "c": 25.549}, "sites": [["Co", "6c", 0, 0, 0.2512], ["Ir", "3a", 0, 0, 0], ["Pt", "3b", 0, 0, 0.5]], "relaxed_in": "r²SCAN", "starting_structure": "a calculated one from the Alexandria database"}, "values": {"unscreened_plasma_energy_of_free_electrons_eV": 6.55, "least_unscreened_plasma_energy_over_polarisations_eV": 4.61, "polarisation_of_plasmon_and_onset": "across c", "lowest_plasmon_eV": null, "interband_onset_eV": null, "reflectance_percent": {"450 nm": 65, "550 nm": 68, "633 nm": 69, "650 nm": 69}, "permittivity_at_633_nm": {"ε1": -12, "ε2": 27}, "interband_ε2": {"0.5 eV": 79, "0.75 eV": 69, "1 eV": 57, "1.25 eV": 45, "1.5 eV": 37, "2 eV": 27, "3 eV": 16, "5 eV": 6.7}, "plasmonic_quality_−ε1/ε2_at_633_nm": 0.45, "colour_CIELAB": {"L*": 86, "a*": 0, "b*": 2, "C*": 2}, "sunlight_absorbed_by_an_opaque_piece_percent": 28, "daylight_through_a_10_nm_film_percent": 15, "width_of_hyperbolic_range_eV": 0.0, "absorption_of_a_small_sphere_in_water_um2_per_um3": {"400 to 700 nm": 11, "700 to 1350 nm": 2.8}, "mean_interband_ε2_from_800_to_2500_nm": 56}, "ground_state": {"method": "r²SCAN", "program": "dft", "energy_above_hull_meV_per_atom": 97, "magnetic_order": "ferromagnetic", "kind_of_order_is_decided_in_this_method": false}, "notes_on_the_results": {"notes": ["The free electrons' plasma energy is 6.55 eV (7.3 across c and 4.6 along c). The plasmon is given for light polarised across c, where the crystal conducts best. That polarisation's ε₁ first rises through zero at 7.08 eV, but with an ε₂ of 3.9 that is too damped to count as a plasmon. With such a loss a zero counts only if its width is under a fifth of its energy, and this one's width is 5.92 eV. That polarisation has no plasmon up to 24 eV.", "For light polarised across c, the ε₂ of the transitions between bands is already over 1 at 0.3 eV, the lowest energy that is looked at, so no onset is given.", "At 633 nm, depending on the polarisation, it reflects 70% across c and 66% along c, a contrast of 4 points.", "The absorption of a small sphere of it in water has no strong, clear peak between 0.5 and 5 eV, but rises to 78 μm² per μm³ by 5 eV. The sphere's plasmon needs ε₁ near −3.5 and a small ε₂.", "From 7.09 eV to 7.48 eV, ε₁ is negative for one polarisation and positive for another, and that is the widest of several such stretches. But to count as hyperbolic it has to be larger in size than ε₂ in both, and no such range is 0.05 eV wide. Within that stretch it comes nearest at 7.24 eV, where ε is 0.12 + 4.1i across c and −0.25 + 3.8i along c.", "The remaining notes are on the crystal's structure and ground state.", "The magnetic order is undecided, since the lowest states are too close to rank with confidence."]}, "run_times": {"this_property": ["r²SCAN single point with independent-particle optics (4 atoms, 5,400 k-points, 78 bands, k·p interpolation between the k-points, spin-polarised): 90 s on 16 vCPUs (Intel Xeon)."]}}